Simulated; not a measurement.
{"formula": "SrCl6F2", "space_group": "P-1", "property": "refractive index and optical absorption", "method": {"name": "r²SCAN+rVV10 by independent particles, moved to HSE06's gap, without excitons, local fields, phonons or spin–orbit coupling", "program": "dft", "known_error": "In our tests on 54 crystals with direct gaps over 1.2 eV, it missed the refractive index measured below the gap by 3% on average, while Abbe numbers were about a quarter too high, and absorption near the edge was often only half the measured."}, "notes": ["Local fields would lower the index and the absorption most for light polarised perpendicular to its layers. In our tests on four layered semiconductors, that index less the one within the layers was 0.2 to 0.6 too high, so a large birefringence may be half the real one, and a small one many times too small or of the wrong sign.", "The onsets share the error of HSE06's gap. In our tests on 150 semiconductors to which it gave 1 to 4 eV, HSE06 missed the measured gap by 0.3 eV on average, and was up to about 1 eV too narrow in ionic ones.", "Coordinates of k are in the reciprocal axes of the conventional cell.", "The remaining notes are on the crystal's structure and ground state.", "The gap of a halide in r²SCAN+rVV10 is typically 25 to 35% too narrow, by our tests."], "caution": "The crystal's structure or ground state is in some doubt; see the notes after the results.", "values": {"refractive_index_at_long_wavelengths": 1.83, "electronic_permittivity": 3.35, "refractive_index_at_589_nm": 1.93, "refractive_index_at_589_nm_by_polarisation": {"at 42° from a": 1.54, "at 26° from c": 2.03, "at 3° from b": 2.16}, "birefringence_at_long_wavelengths": 0.447, "birefringence_at_589_nm": 0.619, "abbe_number": 7.6, "onset_of_direct_absorption_at_1_per_μm_eV": 3.06, "onset_above_band_gap_eV": 0.03, "onset_of_direct_absorption_at_10_per_μm_eV": 3.06, "direct_absorption_at_589_nm_per_μm": 0, "efficiency_of_an_ideal_solar_cell_0.5_μm_thick_by_direct_absorption_percent": 3.9}, "structure": {"cell": {"a": 4.021, "b": 4.334, "c": 15.324, "alpha": 77.28, "beta": 74.34, "gamma": 58.28}, "sites": [["Sr", "1a", 0, 0, 0], ["Cl", "2i", -0.14, 0.8467, 0.6979], ["Cl", "2i", 0.4691, 0.2106, 0.5251], ["Cl", "2i", 0.0832, 0.6244, 0.8142], ["F", "2i", 0.3678, 0.3544, 0.951]], "relaxed_in": "r²SCAN+rVV10", "starting_structure": "a calculated one from the Alexandria database"}, "ground_state": {"method": "r²SCAN+rVV10", "program": "dft", "energy_above_hull_meV_per_atom": 106, "magnetic_order": "none"}, "notes_on_the_results": {"notes": ["Every transition is moved up by 1.06 eV, which makes the least direct gap 3.06 eV, as in HSE06. The band gap in HSE06 is 3.03 eV, and without phonons nothing is absorbed between the two.", "The transition across r²SCAN+rVV10's least direct gap, at the zone-boundary point k = (0.5, 0.5, 0.5), is allowed: its Kane energy 2|p|²/m is 2.96 eV, as a mean over polarisations.", "Some polarisation reaches 1 per μm at 3.06 eV, and at 4.29 eV all of them do, a spread of 1.23 eV. The first polarisation lies along b and the last at 37° from a, 77° apart.", "Up to 10 eV, the mean ε₂, smoothed by 0.1 eV, has 6 peaks, of which the lowest in energy and the most prominent are 1.2 at 4.8 eV, 2.8 at 5.8 eV, 4.3 at 6.2 eV and 5.2 at 9.7 eV.", "Sunlight (AM1.5G) offers 1.7 mA/cm² above the band gap of 3.03 eV, of which a film 500 nm thick on a mirror, with no reflection at its front, absorbs 1.5. With only the radiative loss of a perfect absorber with that gap, a film's efficiency would be 3.9%.", "The remaining notes are on the crystal's structure and ground state.", "The crystal's relaxation moved far from the starting structure.", "Started from a learned potential's guess instead, DFT relaxes the crystal into another form, with space group P-1 and 23.81 Å³ per atom, which is 43 meV per atom lower.", "Another structure of this formula, one from Alexandria in space group P-1 too but with its atoms arranged differently, lies 43 meV per atom below the crystal."]}, "run_times": {"this_property": ["HSE06 single point with band energies (9 atoms, 60 k-points, bands at 7 k-points): 43 s on 16 vCPUs (Intel Xeon).", "r²SCAN+rVV10 single point with independent-particle optics (9 atoms, 84 k-points, 42-point k-mesh for the optics, 79 bands, k·p interpolation between the k-points): 70 s on 4 vCPUs (Intel Xeon).", "r²SCAN+rVV10 single point with independent-particle optics (9 atoms, 84 k-points, 1 k-point for the optics, 21 empty bands): 48 s on 4 vCPUs (Intel Xeon).", "Together these used 19 vCPU-minutes."]}}